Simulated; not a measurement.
{"conductor": "Al3Sc (L12)", "boundary": "Σ5 (210)[001] symmetric tilt boundary", "disorientation_deg": 36.9, "guest": "N as an interstitial", "series": ["The resistance that guests add to the Σ5 (210)[001] symmetric tilt boundary of Al3Sc (L12)", "The resistance that N adds to conductors' grain boundaries"], "method": "Landauer transmission at zero bias between two semi-infinite perfect crystals, from plane-wave PAW DFT in our DFT code, in r²SCAN, PBEsol and LAK (the meta-GGA of Lebeda, Aschebrock and Kümmel), all on one structure. The junction's potential comes from a slab of 107 atoms, with about 15 Å or more of each crystal, k-points that span 38 Å or more, a Gaussian smearing of 0.1 eV and no search for lower electronic states. Each crystal's potential comes from a bulk run of its own. The plane waves fade out smoothly around 510 eV in r²SCAN, 480 eV in PBEsol and 570 eV in LAK. The conductance per area, G, is averaged over the electrons' energies at 300 K, with the atoms at rest, and is summed over 868 inequivalent k-points in r²SCAN, which the program refined. With G₁ and G₂ the perfect crystals' ballistic conductances, the specific resistance is 1/G − (1/G₁ + 1/G₂)/2, a formula that takes the arriving electrons' directions to be randomised. 1 fΩ m² is 10⁻¹⁵ Ω m². Those sizes and methods are of the cell with 2.68 guests per nm². The clean boundary has the same cutoffs, in its own repeat.", "structure_found_by": "The clean boundary is flat, ordered and at 0 K. 1,721 trials on interatomic potentials, ranked by the learned potential PET-MAD, proposed its forms, at the crystal's own composition. r²SCAN relaxed the best in a periodic bicrystal, whose boundaries are about 13 Å apart, and this is the lowest that ended soundly, or the simplest that ties with it. It was then set between two perfect crystals at r²SCAN's lattice, which were held at the offset of that bicrystal's grains, and r²SCAN relaxed the 20 Å between them again, in a slab with about 7 Å or more of each. At 0.89 guests per nm², a learned potential proposed the guest's sites, r²SCAN relaxed 6 of them, and the lowest sound one was taken. Each denser cell starts from that site in a smaller repeat, with no new search, so it needn't be the lowest form at its coverage, and whether it would form wasn't calculated. Every cell was relaxed as a bicrystal with guests at one of its two boundaries, whose grains could part and slide, and then between perfect crystals as the clean one was. The guests are an ordered array, and not a random one. The dilute guest had no moment over 0.1 μB, so no cell has spin.", "tests": "On 15 ordered grain boundaries in 11 conductors, 25 Å of each crystal in the slab changed the resistance by at most 0.5%. Relaxing a region about 10 Å thicker around each of those boundaries changed its resistance by at most 2%. As a second code, SIESTA with TBtrans repeated 200 of our smaller ordered boundaries in PBEsol, on the same structures and by the same formula. Of those, 95 had a guest, and 183 were drawn at random. It gave no result on 2 more. Our DFT code's whole resistance differed from SIESTA's by a median 1.3%, and by at most 20%. In seven null tests, in which the guest was the host's own atom in a shaken supercell, the resistance came within 1.5% of the clean boundary's, and our margin for a real change is twice that. Without the refined run, what the guests add in the main method moved by a median 0.2% of the clean boundary's resistance, and by at most 3%, in 51 cells of 19 cases. A null test at copper's coherent twin was then 3.6% off, so without that run the margin is 7% at a boundary that reflects under a tenth.", "lab_check": "We found no usable measurement of what a known amount of an impurity adds to a boundary's resistance. On elemental metals' clean boundaries this method missed its lab check, as in earlier studies, since real polycrystals resisted up to several times as much.", "the_dilute_site": {"about": "In r²SCAN, PBEsol and RPBE, on r²SCAN's structures, scaled to each method's lattice, at a fixed length and at 0 K. A negative energy favours the boundary over the guest's lowest such site in the bulk. In 20 tests, twice the area moved such an energy by about 0.04 eV on average (3 to 6% of the mean size), and by 0.2 eV at most. The lab check above isn't of these energies.", "sort": "an added atom", "distance_from_the_boundary's_plane_A": 1.19, "segregation_energy_eV": {"r²SCAN": -0.75, "PBEsol": -0.64, "RPBE": -0.7}}, "by_coverage": [{"guests_per_nm2": 0.89, "guests'_spacing_along_their_rows_and_between_those_A": [9.1, 12.3], "doubts": ["Some of these results are doubtful; see the notes after them."], "results": {"r²SCAN": {"specific_resistance_fOhm_m2": 1.58, "conductance_per_fOhm_m2": 0.3016, "perfect_crystal's_ballistic_conductance_per_fOhm_m2": 0.576, "percent_of_channels_reflected": 47.6, "program's_estimate_of_the_k_sum's_error_in_the_conductance_percent": 0.8}, "PBEsol": {"specific_resistance_fOhm_m2": 1.53, "conductance_per_fOhm_m2": 0.307, "perfect_crystal's_ballistic_conductance_per_fOhm_m2": 0.579, "percent_of_channels_reflected": 46.9, "program's_estimate_of_the_k_sum's_error_in_the_conductance_percent": 0.7}, "LAK": {"specific_resistance_fOhm_m2": 1.61, "conductance_per_fOhm_m2": 0.2987, "perfect_crystal's_ballistic_conductance_per_fOhm_m2": 0.575, "percent_of_channels_reflected": 48.0, "program's_estimate_of_the_k_sum's_error_in_the_conductance_percent": 0.8}}, "clean_boundary's_specific_resistance_fOhm_m2": {"r²SCAN": 1.54, "PBEsol": 1.48, "LAK": 1.56}, "added_resistance_fOhm_m2": {"r²SCAN": 0.04, "PBEsol": 0.05, "LAK": 0.05}, "added_as_percent_of_the_clean": {"r²SCAN": 3, "PBEsol": 3, "LAK": 3}, "agreement": "The change is within our margin of 3% in some of the methods.", "in_r²SCAN": {"guest's_neighbours_within_1.25_times_its_shortest_bonds_A": {"Al": [1.93, 1.93, 1.94], "Sc": [2.17, 2.17]}, "widening_over_the_clean_boundary_A": 0.05, "grains'_slide_from_the_start_A": 0.06, "largest_change_in_a_distance_under_3.5_A_from_the_start_A": 0.03, "guest's_Bader_charge_e": "left out, as the program doubted its basins"}, "notes_on_the_results": {"doubts": ["In r²SCAN and PBEsol and LAK this cell or the clean one lacks the second, refined self-consistent run, so their difference is less sure."]}}, {"guests_per_nm2": 2.68, "guests'_spacing_along_their_rows_and_between_those_A": [4.1, 9.1], "doubts": ["Some of these results are doubtful; see the notes after them."], "results": {"r²SCAN": {"specific_resistance_fOhm_m2": 1.76, "conductance_per_fOhm_m2": 0.2863, "perfect_crystal's_ballistic_conductance_per_fOhm_m2": 0.576, "percent_of_channels_reflected": 50.3, "program's_estimate_of_the_k_sum's_error_in_the_conductance_percent": 0.6}, "PBEsol": {"specific_resistance_fOhm_m2": 1.7, "conductance_per_fOhm_m2": 0.2917, "perfect_crystal's_ballistic_conductance_per_fOhm_m2": 0.579, "percent_of_channels_reflected": 49.6, "program's_estimate_of_the_k_sum's_error_in_the_conductance_percent": 0.7}, "LAK": {"specific_resistance_fOhm_m2": 1.79, "conductance_per_fOhm_m2": 0.2831, "perfect_crystal's_ballistic_conductance_per_fOhm_m2": 0.575, "percent_of_channels_reflected": 50.8, "program's_estimate_of_the_k_sum's_error_in_the_conductance_percent": 0.6}}, "clean_boundary's_specific_resistance_fOhm_m2": {"r²SCAN": 1.54, "PBEsol": 1.48, "LAK": 1.56}, "added_resistance_fOhm_m2": {"r²SCAN": 0.22, "PBEsol": 0.22, "LAK": 0.23}, "added_as_percent_of_the_clean": {"r²SCAN": 14, "PBEsol": 15, "LAK": 15}, "agreement": "All 3 methods with a value have it raise the resistance, by 14% to 15%.", "in_r²SCAN": {"guest's_neighbours_within_1.25_times_its_shortest_bonds_A": {"Al": [1.93, 2.05, 2.05], "Sc": [2.12, 2.13]}, "widening_over_the_clean_boundary_A": 0.12, "grains'_slide_from_the_start_A": 0.26, "largest_change_in_a_distance_under_3.5_A_from_the_start_A": 0.17, "guest's_Bader_charge_e": "left out, as the program doubted its basins"}, "notes_on_the_results": {"doubts": ["In r²SCAN and PBEsol and LAK this cell or the clean one lacks the second, refined self-consistent run, so their difference is less sure."]}}], "the_boundary": {"about": "In r²SCAN, for the clean boundary in the periodic bicrystal. A bond joins unlike atoms within 3.61 Å. An atom is disturbed if its neighbours lie, as a root mean square, over a tenth of the shortest bond from their places in either grain.", "lattice_constants_A": [4.087, 4.087, 4.087], "energy_J_m2": 0.9, "excess_volume_A3_per_A2": 0.41, "repeat's_area_A2": 37.3, "the_boundary's_plane_is": "a glide plane", "disturbed_atoms_per_nm2": 26.8, "net_bonds_missing_per_nm2": 0.0, "shortest_distances_A": {"bicrystal": {"Al–Al": 2.56, "Al–Sc": 2.85, "Sc–Sc": 4.0}, "bulk": {"Al–Al": 2.89, "Al–Sc": 2.89, "Sc–Sc": 4.09}}}, "structure_at_2.68_guests_per_nm2": {"guest's_place_among_the_atoms_between_counted_from_0": 19, "repeat_in_the_plane_A": [[4.0866, 0.0, 0.0], [0.0, 9.1379, 0.0]], "lower_crystal": {"fills_the_heights_below_A": 3.402, "vectors_A": [[4.0866, 0.0, 0.0], [0.0, 9.1379, 0.0], [0.0, -3.6552, 1.8276]], "atoms_A": [["Sc", 0.0, 1.381, 4.772], ["Al", 2.043, -0.447, 5.686], ["Al", 2.043, 2.295, 6.6], ["Al", 0.0, 0.467, 7.514]]}, "atoms_between_A": [["Al", 0.0, 7.777, 3.86], ["Al", 2.043, 3.214, 3.875], ["Al", 2.043, 5.947, 4.782], ["Sc", 0.0, 1.389, 4.775], ["Al", 0.0, 4.129, 5.714], ["Al", 2.043, 8.688, 5.668], ["Sc", 0.0, 6.862, 6.61], ["Al", 2.043, 2.311, 6.615], ["Al", 0.0, 0.476, 7.495], ["Al", 2.043, 5.038, 7.558], ["Al", 2.043, 7.775, 8.382], ["Sc", 0.0, 3.202, 8.475], ["Al", 2.043, 1.419, 9.355], ["Al", 0.0, 5.918, 9.406], ["Sc", 0.0, 8.717, 10.205], ["Al", 2.043, 4.098, 10.372], ["Al", 2.043, 6.808, 10.995], ["Al", 0.0, 2.33, 11.312], ["Al", 2.043, 0.423, 12.059], ["N", 0.0, 0.563, 12.078], ["Sc", 0.0, 5.171, 12.393], ["Al", 2.043, 3.007, 12.984], ["Al", 2.043, 7.364, 13.567], ["Sc", 0.0, 0.34, 14.193], ["Al", 2.043, 4.938, 14.571], ["Al", 0.0, 6.629, 15.234], ["Al", 2.043, 1.984, 15.465], ["Al", 2.043, 8.443, 16.19], ["Sc", -0.001, 3.86, 16.245], ["Al", 0.0, 1.104, 17.113], ["Al", 2.043, 5.69, 17.184], ["Sc", -0.001, 7.512, 18.045], ["Al", 2.043, 2.952, 18.082], ["Al", 2.043, 0.204, 18.963], ["Al", -0.001, 4.773, 18.978], ["Sc", -0.001, 2.027, 19.89], ["Al", 2.043, 6.614, 19.896], ["Al", -0.001, 8.434, 20.795], ["Al", 2.043, 3.857, 20.814], ["Al", 2.043, 1.115, 21.718], ["Sc", -0.001, 5.691, 21.72], ["Al", -0.001, 2.943, 22.635], ["Al", 2.043, 7.516, 22.627]], "upper_crystal": {"fills_the_heights_above_A": 23.095, "vectors_A": [[-4.0866, 0.0, 0.0], [0.0, -9.1379, 0.0], [0.0, 3.6552, 1.8276]], "atoms_A": [["Sc", 4.086, 7.513, 18.069], ["Al", 2.043, 9.341, 18.983], ["Al", 2.043, 6.599, 19.897], ["Al", 4.086, 8.427, 20.811]]}}, "run_times": ["r²SCAN relaxation between two leads, in our DFT code, 2 runs (74 to 75 atoms): 8 to 10 s each on one H200.", "r²SCAN relaxation of a bicrystal and its third vector, in our DFT code, 2 runs (168 to 169 atoms): 8 to 12 s each on one H200.", "r²SCAN relaxation between two leads, in our DFT code (223 atoms): 1,164 s on 32 vCPUs (Intel Xeon).", "r²SCAN transmission in our DFT code (319 atoms): 391 s on one H100.", "PBEsol transmission in our DFT code (319 atoms): 463 s on one H100.", "LAK transmission in our DFT code (319 atoms): 482 s on one H100.", "r²SCAN transmission in our DFT code, 2 runs (106 to 107 atoms): 748 to 779 s each on 32 vCPUs (AMD EPYC).", "PBEsol transmission in our DFT code, 2 runs (106 to 107 atoms): 362 to 653 s each on 32 vCPUs (AMD EPYC).", "LAK transmission in our DFT code, 2 runs (106 to 107 atoms): 768 to 915 s each on 32 vCPUs (AMD EPYC).", "r²SCAN relaxation of a bicrystal and its third vector, in our DFT code, 2 runs (56 to 57 atoms): 27 to 46 s each on 16 vCPUs (AMD EPYC)."]}